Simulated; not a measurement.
{"formula": "Cs3US4", "space_group": "Cmmm", "property": "effective masses", "method": {"name": "r²SCAN+rVV10 without spin–orbit coupling or phonons, as the bare bands' conductivity masses, averaged over each edge's carriers at 300 K", "program": "The DFT code and BoltzTraP2 26.3.1"}, "notes": ["A carrier's mass is the harmonic mean over directions.", "The distance to the next band is the least at one k-point, among the states within 0.1 eV of the edge.", "The moments are held in their order, which a real crystal may have lost at 300 K. Another order, even of nearly the same energy, can halve or double a heavy mass.", "Values are capped at 50 mₑ. A heavier mass is only rough, and the interpolation's noise can make it far too light.", "In reality an actinide's 5f bands are much changed by spin–orbit coupling and by correlation, which are left out, so the figures for any edge that is made of them are only a rough guide.", "The remaining notes are on the crystal's structure and ground state.", "A partly filled 5f shell has several states in r²SCAN, and a calculation can end in one that is up to 0.1 eV per atom above the lowest, with another gap and another ranking of the magnetic orders.", "The ground state's moments on uranium are the spins alone, without the orbital moments that spin–orbit coupling brings. The real moments on uranium, and their order, may be quite different, or they may vanish.", "r²SCAN puts the filled 5f levels of uranium too high and the empty ones too low, so the real gap may be much wider than r²SCAN's.", "With spin–orbit coupling a gap in r²SCAN+rVV10 is usually too narrow, so it needn't be nearer the real one than the gap without.", "r²SCAN+rVV10 can choose the wrong magnetic order, or give one to a crystal that really has none."], "caution": "Some of these results are doubtful; see the notes after them.", "structure": {"cell": {"a": 9.532, "b": 13.69, "c": 4.248}, "sites": [["Cs", "2a", 0, 0, 0], ["Cs", "4f", 0.25, 0.25, 0.5], ["U", "2b", 0.5, 0, 0], ["S", "4h", 0.3133, 0, 0.5], ["S", "4i", 0, 0.3173, 0]], "relaxed_in": "r²SCAN+rVV10", "starting_structure": "a calculated one from the Alexandria database"}, "values": {"electron_mass_mₑ": 13, "electron_masses_by_direction_mₑ": {"along c": 5.5, "along a": 22, "along b": "over 50"}, "electron_density_of_states_mass_mₑ": 15, "effective_density_of_conduction_states_at_300_K_per_cm3": 1.4e+21, "distance_to_the_next_conduction_band_of_its_spin_eV": 0.0, "hole_mass_mₑ": "over 50", "hole_masses_by_direction_mₑ": {"along c": "over 50", "along a": "over 50", "along b": "over 50"}, "hole_density_of_states_mass_mₑ": 24, "effective_density_of_valence_states_at_300_K_per_cm3": 3e+21, "distance_to_the_next_valence_band_of_its_spin_eV": 0.11}, "ground_state": {"method": "r²SCAN+rVV10", "program": "dft", "energy_above_hull_meV_per_atom": 53, "magnetic_order": "antiferromagnetic"}, "notes_on_the_results": {"notes": ["Electrons: 5.54 mₑ along c, 21.5 along a and 430 along b, with a harmonic mean of 13.1. Their density-of-states mass, with all bands and valleys, is 14.6 mₑ. At the edge's own wavevector, the next band of its spin lies 0.25 eV higher. Among the states within 0.1 eV of the edge, that vertical distance falls to zero.", "Holes: 460 mₑ along c, 2800 along a and 3200 along b, with a harmonic mean of 1100. Their density-of-states mass, with all bands and valleys, is 24.4 mₑ. At the edge's own wavevector, the next band of its spin lies 0.40 eV lower. Among the states within 0.1 eV of the edge, that vertical distance falls to about 0.11 eV.", "HSE06 puts a band edge in another valley, so the masses may differ from these.", "The gap of these bands, 1.13 eV, is well under HSE06's, 2.18, so their edges may be other states than the real ones, or have other shapes.", "The magnetic cell is twice as large as the crystal's primitive cell. That folds the bands, so the next band can be the same one, brought from another wavevector.", "The remaining notes are on the crystal's structure and ground state.", "The crystal lies 53 meV per atom above another structure of this formula, one built by analogy with a form of K₃US₄, in space group P2/c."], "on_the_method": {"known_error": "We have no test on magnets or on bands as narrow as its electrons' and holes', whose masses depend strongly on the functional, and whose real carriers often hop as small polarons."}}, "run_times": {"this_property": ["r²SCAN+rVV10 single point with band energies, 5 runs (16 atoms, 72 k-points, spin-polarised): from 16 s (bands at 24 k-points) to 74 s (bands at 320 k-points) on 16 vCPUs (AMD EPYC), summing to 4.0 min.", "BoltzTraP2, band interpolation and Boltzmann transport (16 atoms, 10 bands, 325 irreducible k-points): 4 s on 4 vCPUs (Intel Xeon).", "Together these used 65 vCPU-minutes."]}}